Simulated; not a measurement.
{"formula": "KNiAu3(CN)6", "space_group": "P312", "property": "orbital make-up of the electronic states", "method": {"name": "r²SCAN, with Löwdin's projections of the states", "program": "our DFT code", "known_error": "In our tests on 61 crystals, our DFT code and VASP agreed within 0.05 eV on a centre and 1 point on a share nine times in ten, but another choice of orbitals often changes a share by 10 to 60% of itself, and typically moves a centre by 0.1 eV, or by 0.3 for an early metal's d and 0.7 for a metal's p."}, "notes": ["Our DFT code projects the states on free atoms' orbitals, made orthogonal by Löwdin's method, and our own script averages over energy, so counts and shares are approximate.", "A shell's centre is the mean energy of the middle 80% of its filled states, over all its element's atoms, and its marks are the means around their 10% and 90% points. Its count includes its share of the bonds, so a formally empty shell has one too.", "What a shell has below the lowest energy that is counted, as in the 2s bands of N, O and F, is left out, so its count can be short.", "Energies are from the valence-band top, and states are counted down to −12 eV, or −17 for K 3p. A shell may have gaps between its marks, so its centre is a mean and needn't be a level. Weight in a distant band can pull a mark far out, and the centre too.", "The shares of the highest filled and the lowest empty state are means over any states that are degenerate with them. Those within 0.3 eV can differ, since a flatter band nearby can outweigh that state.", "These states are calculated without spin–orbit coupling, which would split Au 5d.", "The remaining notes are on the crystal's structure and ground state.", "With spin–orbit coupling a gap in r²SCAN is usually too narrow, so it needn't be nearer the real one than the gap without.", "r²SCAN can choose the wrong magnetic order, or give one to a crystal that really has none."], "caution": "Some of these results are doubtful; see the notes after them.", "structure": {"cell": {"a": 6.815, "c": 7.671}, "sites": [["K", "1a", 0, 0, 0], ["Ni", "1c", "1/3", "2/3", 0], ["Au", "3k", 0.8289, 0.1711, 0.5], ["C", "6l", 0.3398, 0.0093, 0.2853], ["N", "6l", 0.0923, 0.4267, 0.1623]], "relaxed_in": "r²SCAN", "starting_structure": "a calculated one from the Materials Project"}, "values": {"filled_shells": {"K 3p": {"electrons_per_atom": 6.0, "centre_eV": -12.64, "lower_mark_eV": -12.7, "upper_mark_eV": -12.6}, "Ni 3d": {"electrons_per_atom": 8.2, "centre_eV": -2.01, "lower_mark_eV": -5.4, "upper_mark_eV": -0.9}, "Au 5d": {"electrons_per_atom": 9.5, "centre_eV": -2.8, "lower_mark_eV": -5.7, "upper_mark_eV": -1.6}, "C 2p": {"electrons_per_atom": 2.6, "centre_eV": -4.09, "lower_mark_eV": -7.5, "upper_mark_eV": -2.2}, "N 2p": {"electrons_per_atom": 3.7, "centre_eV": -3.99, "lower_mark_eV": -6.8, "upper_mark_eV": -1.9}}, "shares_within_0.3_eV_of_the_valence_band_top_percent": {"Au 5d": 49, "C 2p": 7, "N 2p": 3, "Ni 3d": 2, "the rest": 37}, "shares_within_0.3_eV_of_the_conduction_band_bottom_percent": {"N 2p": 29, "C 2p": 26, "Ni 3d": 1, "Au 5d": 1, "the rest": 43}, "shares_of_the_highest_filled_state_percent": {"Au 5d": 44, "C 2p": 8, "N 2p": 6, "Ni 3d": 5, "the rest": 37}, "shares_of_the_lowest_empty_state_percent": {"N 2p": 30, "C 2p": 27, "the rest": 43}, "other_spins_edge_below_the_valence_band_top_eV": 0.15, "other_spins_edge_above_the_conduction_band_bottom_eV": 0.04, "top_and_bottom_have_opposite_spins": false}, "ground_state": {"method": "r²SCAN", "program": "our DFT code", "energy_above_hull_meV_per_atom": 228, "magnetic_order": "ferromagnetic", "kind_of_order_is_decided_in_this_method": false}, "notes_on_the_results": {"notes": ["The highest energy at which K 3p holds most of the states is −12.60 eV, and the next band begins 3.25 eV above that.", "The rest of the states lies in shells that aren't named, such as most elements' outer s, or in no orbital, as between the atoms. At the conduction-band bottom it is so large that the named shells are a poor description. Most metals' empty p shells aren't projected on, so their neighbours' counts and shares take in part of that weight.", "The remaining notes are on the crystal's structure and ground state.", "The magnetic order is undecided, since the lowest states are too close to rank with confidence.", "The gap depends on the order: in r²SCAN and on the same k-points, another state, with opposed spins and no net moment, has a gap that is 0.09 eV wider.", "Without a U, the gap in r²SCAN of a compound with moments on an open d shell can be several times too narrow."]}, "run_times": {"this_property": ["Our DFT code, r²SCAN single point with density of states (17 atoms, 100 k-points, 800-point k-mesh for the density of states, spin-polarised): 75 s on 16 vCPUs (AMD EPYC)."]}}